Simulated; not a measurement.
{"subject": "A step of wet etching: the Si–O bond of Si–OH at a bridgehead of the cage Si(OSiH₂O)₃SiH, attacked in water by H₃PO₄, with 3 further water molecules", "context": "The cluster is a free molecule that stands for one site of SiO₂, with no lattice to hold it. The etchant is met in hot phosphoric acid. Clusters and etchants are crossed systematically, so this needn't be a workable etch, and one step's rate isn't a film's etch rate.", "cluster_smiles": "O1[SiH2]O[Si:1]2([OH:2])O[SiH2]O[SiH]1O[SiH2]O2", "etchant_smiles": "[OH:3]P(O)(O)=O", "numbered_atoms": "1 is the centre, 2 leaves it, and 3 or an atom like it attacks. Protons on N, O, S and halogens are free to move, so the names are of the starting forms.", "total_charge": 0, "method": {"search": "A learned potential (OrbMol-v2), with a correction for the solvent that we fitted to DFT, searched at random for the complexes, intermediates and saddles, with protons passing directly or by way of the other molecules. It kept only paths on which the named etchant breaks the named bond, though a water may bind the centre too, and which leave the cluster's other bonds whole. So an attack by another of the molecules, on another bond or on a capping group may be faster. Most of that search ran on a quicker network that we taught to copy the potential, which then refined the lowest. All structures are closed shells, so no path by way of radicals, or of the solid's own electrons and holes, was searched.", "structures_and_vibrations": "B3LYP-D4 in PySCF, in a C-PCM continuum of water with SMD's radii (but at least 2 Å for metals), then converged the lowest candidates, followed each saddle downhill to both its ends by relaxations in short steps, and gave the vibrations, by differences of its forces. Its basis is def2-SVP on H to F, and def2-TZVP on heavier atoms without the main groups' f functions, with diffuse functions on N, chalcogens and halogens. Every structure, vibration and energy here is from DFT or beyond. ", "energies": "Final energies are single points by PySCF, in the def2-TZVPD basis with density fitting, in SMD's continuum of water at 25 °C, with SMD18's radii for Br and I and at least 2 Å for each metal. Elements past Kr have def2's scalar-relativistic core potentials, and there is no other relativity, no spin–orbit coupling and no counterpoise correction. The second continuum is C-PCM, with 1.2 times the van der Waals radii (1.32 Å for H, and at least 2.4 Å for metals) and no surface tensions. The values in a vacuum are on the same structures. There most ions with two or more negative charges don't bind their last electrons, which only the basis holds in. CCSD(T) is a composite estimate of its basis limit in a vacuum, with ωB97M-V's solvation energy added: Hartree–Fock in quadruple zeta, MP2's correlation extrapolated from triple and quadruple zeta (both by PySCF), and Psi4's DLPNO-CCSD(T) less its local MP2 in triple zeta, with its normal cut-offs, but for a tight one on pairs and looser ones on triples. The bases are jun-cc-pV(n+d)Z for H, B to F and Al to Cl, cc-pwCVnZ for the d block, and aug-cc-pwCVnZ less its highest diffuse shell for the heavier p block, with core potentials from Cu on. The d block's outer cores and the heavier p block's d shells are correlated, and other cores are frozen. On 14 small reactions of ours, the local approximation was 0.014 eV (0.6% of their mean size) from canonical CCSD(T) on average, and at most 0.04 eV (3%), and bound every complex a little too weakly.", "charges_and_bond_orders": "Charges, Wiberg's bond orders (both in intrinsic atomic orbitals) and frontier levels are ωB97M-V's in SMD. Atoms are numbered by their lines in that point's own structure, and angles are in degrees.", "free_energies": "A free energy adds to each method's energy the zero-point and thermal terms of a rigid rotor and harmonic oscillator, with Grimme's free-rotor entropy for soft modes, at 1 mol/L. Each state is the lowest arrangement that was found for it, with no symmetry number or entropy of conformers, so values are for one bond. Changes of conformer and of hydrogen bonds, the moves of protons away from an intermediate's centre or within the reactants' and products' complexes, and a metal's uptake of water are all taken to be fast.", "barriers_and_rates": "The barrier is the largest rise in free energy along the path, from the separate reactants, their complex, or any intermediate that is reached before that rise's top. B3LYP-D4, with estimated thermal terms, judges which minima off the path are so reached. But where such a minimum seemed deep enough to raise the barrier, and its way in lay within about 30 kJ/mol of that top, ωB97M-V at 25 °C settles it for all methods. Every method's barrier is along the path that is lowest by ωB97M-V, which needn't be its own lowest. Rates are Eyring's, with no tunnelling or recrossing. The continuum is that of pure water at 25 °C at every temperature, which is a rough stand-in for a hot or concentrated bath, and its own entropy is counted in the energy. Bringing molecules together costs a gas's entropy here, so a barrier from the separate reactants probably grows too fast with temperature, by roughly 15 kJ/mol in 100 K, and these rates give no reliable activation energy."}, "known_errors": "These calculations missed their check against measurements, in every method. On 31 measured rates of molecules in water, ωB97M-V's barriers are 13 kJ/mol (17%) off on average, which is over a hundredfold in rate. It orders 49 of 53 clearly different pairs of molecules' rates rightly, but its differences are about as far off as the measured ones are large. Against 19 etch rates of Si, Ge and their compounds, each taken as one site's barrier, it's 27 kJ/mol (30%) off, and orders only 16 of 21 clear pairs rightly, so it doesn't predict selectivities. Its 22 activation energies are 30 kJ/mol (51%) too low on average. No molecule tested an oxidation, fluoride's attack on Si, or any bond of Si or Ge but Si–O, and nothing tested HfO₂, ZrO₂, a low-k film or any III–V compound but AlN. For Si–O bonds, ωB97M-V's barriers are 13 kJ/mol (19%) too high on average for four methylsiloxanes with H₃O⁺ and OH⁻, but 30 (30%) too low against six etch rates of silica. In our own tests, three new searches in place of the one, with an earlier and less thorough way of following them up, moved 102 barriers by 4 kJ/mol (6%) on average, 13 of them by over 10, and by at most 26. Converging and vibrating the structures again in a triple-zeta basis on every atom moved 21 smaller cases' barriers by 1.2 kJ/mol (1.4%) on average, and by at most 4. The forces leave out the grid's response. Adding it, on a finer grid, moved 34 structures' free energies by 0.3 kJ/mol on average (0.4% of a typical barrier), and by at most 3.", "separate_reactants": {"about": "The zero of every level is the cluster alone at 1 mol/L, and the etchant together with its waters at 1 mol/L, each in the continuum.", "cluster": {"centre": "Si2", "centre's_charge": 1.95, "centre's_neighbours": [{"atoms": "Si2–O1", "group": "OH, which leaves", "length_ang": 1.62, "bond_order": 0.79, "charge": -0.9, "hydrogen_bonds_accepted": 0}, {"atoms": "Si2–O3", "group": "O(Si)", "length_ang": 1.624, "bond_order": 0.72, "charge": -1.01, "hydrogen_bonds_accepted": 0, "angle_from_the_leaving_atom": 107}, {"atoms": "Si2–O9", "group": "O(Si)", "length_ang": 1.628, "bond_order": 0.71, "charge": -1.02, "hydrogen_bonds_accepted": 0, "angle_from_the_leaving_atom": 112}, {"atoms": "Si2–O12", "group": "O(Si)", "length_ang": 1.628, "bond_order": 0.71, "charge": -1.02, "hydrogen_bonds_accepted": 0, "angle_from_the_leaving_atom": 111}], "highest_filled_eV": -10.723, "lowest_empty_eV": 0.723, "imaginary_modes_counted_as_real_per_cm": ["5i"]}, "etchant_with_its_waters": {"molecules": "H₃PO₄ + 3 H₂O", "highest_filled_eV": -11.023, "imaginary_modes_counted_as_real_per_cm": ["14i"]}}, "mechanism": "associative: the centre takes a new group, and the bond breaks afterwards", "lowest_path_found": [{"point": "the reactants' complex", "molecules": "Si₅H₈O₇ + H₃PO₄ + 3 H₂O", "free_energy_at_25_C_kJ_per_mol": {"ωB97M-V": 24.2, "PBE0-D3(BJ)": 16.6, "r²SCAN-D4": 16.9, "LC-ωPBE-D3(BJ)": 21.8, "ωB97M-V in C-PCM": 23.6}, "energy_without_thermal_terms_by_ωB97M-V_kJ_per_mol": -48.4, "centre": "Si4", "centre's_charge": 1.93, "centre's_neighbours": [{"atoms": "Si4–O5", "group": "OH, which leaves", "length_ang": 1.606, "bond_order": 0.83, "charge": -0.91, "hydrogen_bonds_accepted": 0}, {"atoms": "Si4–O3", "group": "O(Si)", "length_ang": 1.644, "bond_order": 0.69, "charge": -1.0, "hydrogen_bonds_accepted": 1, "angle_from_the_leaving_atom": 111}, {"atoms": "Si4–O6", "group": "O(Si)", "length_ang": 1.622, "bond_order": 0.73, "charge": -1.01, "hydrogen_bonds_accepted": 0, "angle_from_the_leaving_atom": 109}, {"atoms": "Si4–O12", "group": "O(Si)", "length_ang": 1.64, "bond_order": 0.7, "charge": -1.01, "hydrogen_bonds_accepted": 1, "angle_from_the_leaving_atom": 113}]}, {"point": "saddle 1", "what": "Between the two ends of its descents, Si4–O17 forms.", "unstable_mode_per_cm": "106i", "that_mode_mostly_changes": ["Si4–O17"], "free_energy_at_25_C_kJ_per_mol": {"ωB97M-V": 60.2, "PBE0-D3(BJ)": 62.0, "r²SCAN-D4": 58.2, "LC-ωPBE-D3(BJ)": 61.4, "ωB97M-V in C-PCM": 60.6}, "energy_without_thermal_terms_by_ωB97M-V_kJ_per_mol": -19.8, "centre": "Si4", "centre's_charge": 1.89, "centre's_neighbours": [{"atoms": "Si4–O5", "group": "OH, which leaves", "length_ang": 1.648, "bond_order": 0.74, "charge": -0.86, "hydrogen_bonds_accepted": 1}, {"atoms": "Si4–O3", "group": "O(Si)", "length_ang": 1.69, "bond_order": 0.63, "charge": -1.02, "hydrogen_bonds_accepted": 0, "angle_from_the_leaving_atom": 100}, {"atoms": "Si4–O6", "group": "O(Si)", "length_ang": 1.634, "bond_order": 0.7, "charge": -1.0, "hydrogen_bonds_accepted": 0, "angle_from_the_leaving_atom": 117}, {"atoms": "Si4–O12", "group": "O(Si)", "length_ang": 1.641, "bond_order": 0.69, "charge": -1.0, "hydrogen_bonds_accepted": 0, "angle_from_the_leaving_atom": 118}, {"atoms": "Si4–O17", "group": "O(P)", "length_ang": 2.253, "bond_order": 0.23, "charge": -1.0, "hydrogen_bonds_accepted": 0, "angle_from_the_leaving_atom": 80}]}, {"point": "intermediate 1", "what": "an adduct", "molecules": "Si₅H₁₁PO₁₁ + 3 H₂O", "free_energy_at_25_C_kJ_per_mol": {"ωB97M-V": 52.2, "PBE0-D3(BJ)": 51.2, "r²SCAN-D4": 46.9, "LC-ωPBE-D3(BJ)": 49.8, "ωB97M-V in C-PCM": 52.1}, "energy_without_thermal_terms_by_ωB97M-V_kJ_per_mol": -26.7, "centre": "Si4", "centre's_charge": 1.87, "centre's_neighbours": [{"atoms": "Si4–O5", "group": "OH, which leaves", "length_ang": 1.67, "bond_order": 0.71, "charge": -0.86, "hydrogen_bonds_accepted": 1}, {"atoms": "Si4–O3", "group": "O(Si)", "length_ang": 1.744, "bond_order": 0.57, "charge": -1.03, "hydrogen_bonds_accepted": 0, "angle_from_the_leaving_atom": 93}, {"atoms": "Si4–O6", "group": "O(Si)", "length_ang": 1.656, "bond_order": 0.67, "charge": -1.01, "hydrogen_bonds_accepted": 0, "angle_from_the_leaving_atom": 120}, {"atoms": "Si4–O12", "group": "O(Si)", "length_ang": 1.668, "bond_order": 0.65, "charge": -1.01, "hydrogen_bonds_accepted": 0, "angle_from_the_leaving_atom": 120}, {"atoms": "Si4–O17", "group": "O(P)", "length_ang": 1.885, "bond_order": 0.41, "charge": -0.96, "hydrogen_bonds_accepted": 0, "angle_from_the_leaving_atom": 86}]}, {"point": "saddle 2", "what": "Between the two ends of its descents, H37 moves from O20 to O5.", "unstable_mode_per_cm": "493i", "that_mode_mostly_changes": ["O5–H37", "O20–H37"], "free_energy_at_25_C_kJ_per_mol": {"ωB97M-V": 61.2, "PBE0-D3(BJ)": 55.7, "r²SCAN-D4": 51.6, "LC-ωPBE-D3(BJ)": 53.0, "ωB97M-V in C-PCM": 64.7}, "energy_without_thermal_terms_by_ωB97M-V_kJ_per_mol": -6.6, "note": "By ωB97M-V, with the thermal terms, it lies under a neighbouring minimum, and so is no barrier from that side.", "centre": "Si4", "centre's_charge": 1.87, "centre's_neighbours": [{"atoms": "Si4–O5", "group": "OH, which leaves", "length_ang": 1.696, "bond_order": 0.65, "charge": -0.77, "hydrogen_bonds_accepted": 1}, {"atoms": "Si4–O3", "group": "O(Si)", "length_ang": 1.732, "bond_order": 0.57, "charge": -1.03, "hydrogen_bonds_accepted": 0, "angle_from_the_leaving_atom": 90}, {"atoms": "Si4–O6", "group": "O(Si)", "length_ang": 1.661, "bond_order": 0.66, "charge": -1.01, "hydrogen_bonds_accepted": 0, "angle_from_the_leaving_atom": 120}, {"atoms": "Si4–O12", "group": "O(Si)", "length_ang": 1.69, "bond_order": 0.64, "charge": -0.99, "hydrogen_bonds_accepted": 1, "angle_from_the_leaving_atom": 122}, {"atoms": "Si4–O15", "group": "O(P)", "length_ang": 1.811, "bond_order": 0.48, "charge": -0.98, "hydrogen_bonds_accepted": 0, "angle_from_the_leaving_atom": 87}], "other_changing_bonds": [{"atoms": "O5–H37", "length_ang": 1.227, "bond_order": 0.39}, {"atoms": "O20–H37", "length_ang": 1.187, "bond_order": 0.44}]}, {"point": "intermediate 2", "what": "an adduct", "molecules": "Si₅H₁₁PO₁₁ + 3 H₂O", "free_energy_at_25_C_kJ_per_mol": {"ωB97M-V": 61.2, "PBE0-D3(BJ)": 60.3, "r²SCAN-D4": 58.2, "LC-ωPBE-D3(BJ)": 57.3, "ωB97M-V in C-PCM": 62.5}, "energy_without_thermal_terms_by_ωB97M-V_kJ_per_mol": -20.1, "centre": "Si4", "centre's_charge": 1.88, "centre's_neighbours": [{"atoms": "Si4–O5", "group": "OH₂, which leaves", "length_ang": 1.969, "bond_order": 0.36, "charge": -0.69, "hydrogen_bonds_accepted": 0}, {"atoms": "Si4–O3", "group": "O(Si)", "length_ang": 1.663, "bond_order": 0.67, "charge": -1.0, "hydrogen_bonds_accepted": 1, "angle_from_the_leaving_atom": 89}, {"atoms": "Si4–O6", "group": "O(Si)", "length_ang": 1.643, "bond_order": 0.71, "charge": -1.0, "hydrogen_bonds_accepted": 0, "angle_from_the_leaving_atom": 85}, {"atoms": "Si4–O12", "group": "O(Si)", "length_ang": 1.723, "bond_order": 0.58, "charge": -1.0, "hydrogen_bonds_accepted": 1, "angle_from_the_leaving_atom": 174}, {"atoms": "Si4–O17", "group": "O(P)", "length_ang": 1.659, "bond_order": 0.66, "charge": -0.96, "hydrogen_bonds_accepted": 0, "angle_from_the_leaving_atom": 81}]}, {"point": "saddle 3", "what": "Between the two ends of its descents, Si4–O5 breaks.", "unstable_mode_per_cm": "114i", "that_mode_mostly_changes": ["Si4–O5"], "free_energy_at_25_C_kJ_per_mol": {"ωB97M-V": 63.2, "PBE0-D3(BJ)": 64.4, "r²SCAN-D4": 62.6, "LC-ωPBE-D3(BJ)": 62.6, "ωB97M-V in C-PCM": 63.6}, "energy_without_thermal_terms_by_ωB97M-V_kJ_per_mol": -14.9, "centre": "Si4", "centre's_charge": 1.89, "centre's_neighbours": [{"atoms": "Si4–O5", "group": "OH₂, which leaves", "length_ang": 2.279, "bond_order": 0.22, "charge": -0.73, "hydrogen_bonds_accepted": 0}, {"atoms": "Si4–O3", "group": "O(Si)", "length_ang": 1.643, "bond_order": 0.7, "charge": -0.99, "hydrogen_bonds_accepted": 1, "angle_from_the_leaving_atom": 84}, {"atoms": "Si4–O6", "group": "O(Si)", "length_ang": 1.626, "bond_order": 0.74, "charge": -1.0, "hydrogen_bonds_accepted": 0, "angle_from_the_leaving_atom": 80}, {"atoms": "Si4–O12", "group": "O(Si)", "length_ang": 1.686, "bond_order": 0.63, "charge": -1.0, "hydrogen_bonds_accepted": 1, "angle_from_the_leaving_atom": 175}, {"atoms": "Si4–O17", "group": "O(P)", "length_ang": 1.639, "bond_order": 0.69, "charge": -0.95, "hydrogen_bonds_accepted": 0, "angle_from_the_leaving_atom": 77}]}, {"point": "the products' complex", "molecules": "Si₅H₉PO₁₀ + 4 H₂O", "free_energy_at_25_C_kJ_per_mol": {"ωB97M-V": 19.0, "PBE0-D3(BJ)": 12.1, "r²SCAN-D4": 11.4, "LC-ωPBE-D3(BJ)": 15.5, "ωB97M-V in C-PCM": 13.2}, "energy_without_thermal_terms_by_ωB97M-V_kJ_per_mol": -49.9, "centre": "Si4", "centre's_charge": 1.94, "centre's_neighbours": [{"atoms": "Si4–O5", "group": "OH₂, which leaves", "length_ang": 4.161, "bond_order": 0, "charge": -0.76, "hydrogen_bonds_accepted": 1}, {"atoms": "Si4–O3", "group": "O(Si)", "length_ang": 1.616, "bond_order": 0.73, "charge": -1.01, "hydrogen_bonds_accepted": 0}, {"atoms": "Si4–O6", "group": "O(Si)", "length_ang": 1.619, "bond_order": 0.73, "charge": -1.01, "hydrogen_bonds_accepted": 0}, {"atoms": "Si4–O12", "group": "O(Si)", "length_ang": 1.618, "bond_order": 0.74, "charge": -1.01, "hydrogen_bonds_accepted": 0}, {"atoms": "Si4–O17", "group": "O(P)", "length_ang": 1.631, "bond_order": 0.7, "charge": -0.96, "hydrogen_bonds_accepted": 0}]}], "barrier": {"at_25_C_kJ_per_mol": {"ωB97M-V": 63.2, "PBE0-D3(BJ)": 64.4, "r²SCAN-D4": 62.6, "LC-ωPBE-D3(BJ)": 62.6, "ωB97M-V in C-PCM": 64.7}, "range_over_the_methods_kJ_per_mol": 2.1, "that_range_as_percent_of_ωB97M-V's_barrier": 3, "by_ωB97M-V_it_runs": "from the separate reactants to saddle 3", "its_parts_by_ωB97M-V_kJ_per_mol": {"energy_in_a_vacuum": -103.6, "the_continuum": 88.7, "zero_point_energy": 12.8, "thermal_enthalpy": -3.0, "minus_T_times_entropy": 68.2}, "the_same_rise_by_the_structures'_B3LYP-D4_kJ_per_mol": 55.7}, "rates": [{"celsius": 25, "barrier_by_ωB97M-V_kJ_per_mol": 63.2, "log10_of_the_rate_per_second_with_1_mol_per_L_of_etchant": {"ωB97M-V": 1.7, "PBE0-D3(BJ)": 1.5, "r²SCAN-D4": 1.8, "LC-ωPBE-D3(BJ)": 1.8, "ωB97M-V in C-PCM": 1.5}, "log10_of_the_dilute_rate_constant_from_the_separate_reactants_by_ωB97M-V_L_per_mol_s": 1.7}, {"celsius": 80, "barrier_by_ωB97M-V_kJ_per_mol": 75.6, "log10_of_the_rate_per_second_with_1_mol_per_L_of_etchant": {"ωB97M-V": 1.7, "PBE0-D3(BJ)": 1.5, "r²SCAN-D4": 1.8, "LC-ωPBE-D3(BJ)": 1.8, "ωB97M-V in C-PCM": 1.5}}, {"celsius": 160, "barrier_by_ωB97M-V_kJ_per_mol": 93.5, "log10_of_the_rate_per_second_with_1_mol_per_L_of_etchant": {"ωB97M-V": 1.7, "PBE0-D3(BJ)": 1.5, "r²SCAN-D4": 1.7, "LC-ωPBE-D3(BJ)": 1.7, "ωB97M-V in C-PCM": 1.5}}], "net_reaction": {"about": "That bond's reaction with the neutral reagent, between separate molecules in the continuum with no explicit water, each at 1 mol/L but for water, which is pure. Against eight measured equilibria, ωB97M-V's net reactions are 28 kJ/mol (109%) too favourable for the four in which HF replaces a borate's OH, and 6 (47%) off on average for the rest.", "smiles": "O=P(O)(O)O + O[Si]12O[SiH2]O[SiH](O[SiH2]O1)O[SiH2]O2 >> O + O=P(O)(O)O[Si]12O[SiH2]O[SiH](O[SiH2]O1)O[SiH2]O2", "free_energy_at_25_C_kJ_per_mol": {"ωB97M-V": 16.3, "PBE0-D3(BJ)": 15.1, "r²SCAN-D4": 17.4, "LC-ωPBE-D3(BJ)": 12.6, "CCSD(T)": 14.9, "ωB97M-V in C-PCM": 17.2}, "energy_without_thermal_terms_by_ωB97M-V_kJ_per_mol": -7.8}, "other_saddles_or_held_points": {"about": "These are the structures' own B3LYP-D4 energies, with no thermal terms, above the reactants' complex. None is on the paths above.", "list": [{"between": ["the products' complex", "intermediate 1"], "is_a_saddle": true, "energy_kJ_per_mol": 59.4, "changing_bonds_ang": ["Si–O 1.88", "O–H 1.24", "O–H 1.17"]}, {"between": ["the reactants' complex", "intermediate 2"], "is_a_saddle": true, "energy_kJ_per_mol": 67.0, "changing_bonds_ang": ["Si–O 1.90", "O–H 1.22", "O–H 1.21"]}]}, "starts_in_the_search": 9897, "series": ["Si–OH on a siloxane cage, in which what changes is the cage", "Si–OH at a bridgehead of the cage Si(OSiH₂O)₃SiH with each etchant"], "structures_ang": {"the separate cluster": ["O 3.121 0.729 -0.788", "Si 1.586 0.390 -0.397", "O 1.394 -1.207 -0.616", "Si 0.344 -2.466 -0.473", "O -1.126 -1.880 -0.032", "Si -1.972 -0.577 0.472", "O -1.978 0.540 -0.719", "Si -1.043 1.428 -1.739", "O 0.536 1.197 -1.345", "O -1.230 0.056 1.782", "Si 0.129 0.795 2.339", "O 1.268 0.768 1.154", "H 3.446 1.640 -0.723", "H 0.219 -3.132 -1.781", "H 0.834 -3.377 0.578", "H -3.339 -0.963 0.806", "H -1.264 0.962 -3.120", "H -1.373 2.854 -1.568", "H -0.185 2.198 2.667", "H 0.635 0.046 3.503"], "the reactants' complex": ["O 1.039 -2.037 -2.132", "Si 1.120 -1.643 -0.537", "O -0.324 -0.952 -0.108", "Si -1.294 0.258 -0.652", "O -2.104 0.929 0.561", "O -2.345 -0.356 -1.724", "Si -2.571 -1.515 -2.871", "O -1.137 -1.780 -3.633", "Si 0.465 -1.476 -3.556", "O 0.697 0.141 -3.599", "Si 0.287 1.590 -2.946", "O -0.325 1.329 -1.431", "O -0.608 -0.656 3.921", "P 0.209 0.567 3.411", "O -0.564 1.568 2.618", "O 0.707 1.297 4.726", "O 1.440 -0.037 2.666", "O -1.559 -2.219 2.131", "O 2.887 1.603 1.351", "O 0.749 3.134 0.720", "H 1.278 -2.870 0.257", "H 2.211 -0.673 -0.344", "H -1.587 1.182 1.376", "H -3.005 -2.766 -2.223", "H -3.550 -1.012 -3.848", "H 1.153 -2.121 -4.670", "H 1.494 2.418 -2.800", "H -0.747 2.221 -3.786", "H -0.981 -1.302 3.212", "H 3.248 1.172 0.560", "H 1.270 0.765 5.316", "H -1.156 -1.899 1.298", "H -1.259 -3.137 2.227", "H 2.036 0.617 2.131", "H 2.192 2.232 1.016", "H 0.387 2.726 -0.086", "H 0.249 2.700 1.447"], "saddle 1": ["O 2.382 2.689 0.919", "Si 2.582 2.928 -0.707", "O 1.385 2.183 -1.528", "Si 0.614 0.687 -1.369", "O 0.390 0.324 -2.960", "O -0.700 1.145 -0.513", "Si -1.236 2.312 0.497", "O -0.153 2.487 1.731", "Si 1.393 2.087 2.066", "O 1.499 0.439 2.026", "Si 2.178 -0.626 0.942", "O 1.801 -0.101 -0.556", "O -2.700 -2.005 -1.897", "P -1.641 -1.948 -0.754", "O -1.489 -3.445 -0.306", "O -2.367 -1.183 0.413", "O -0.343 -1.342 -1.171", "O -0.568 -3.639 2.109", "O -0.962 -0.928 2.636", "O -2.057 -0.523 -3.882", "H 2.505 4.376 -0.980", "H 3.905 2.379 -1.064", "H 0.766 0.987 -3.561", "H -2.526 1.891 1.065", "H -1.341 3.602 -0.214", "H 1.762 2.585 3.388", "H 1.611 -1.951 1.233", "H 3.646 -0.602 1.072", "H -2.472 -1.429 -2.719", "H -1.102 -3.566 0.632", "H -1.824 -1.026 1.244", "H -0.642 -2.708 2.422", "H 0.384 -3.827 2.105", "H -0.144 -0.393 2.593", "H -1.449 -0.611 3.412", "H -1.153 -0.219 -3.622", "H -1.935 -1.028 -4.701"], "intermediate 1": ["O 2.403 2.648 0.913", "Si 2.503 2.801 -0.740", "O 1.217 2.119 -1.453", "Si 0.442 0.564 -1.307", "O 0.277 0.391 -2.960", "O -0.817 1.146 -0.402", "Si -1.228 2.380 0.575", "O -0.117 2.509 1.794", "Si 1.428 2.078 2.087", "O 1.503 0.426 2.064", "Si 2.173 -0.627 0.959", "O 1.751 -0.109 -0.522", "O -2.655 -1.932 -1.923", "P -1.618 -1.861 -0.779", "O -1.292 -3.336 -0.396", "O -2.361 -1.192 0.420", "O -0.359 -1.140 -1.197", "O -0.571 -3.617 2.046", "O -0.977 -0.918 2.626", "O -1.978 -0.672 -3.999", "H 2.510 4.246 -1.053", "H 3.780 2.175 -1.143", "H 0.644 1.145 -3.447", "H -2.534 2.077 1.188", "H -1.261 3.662 -0.157", "H 1.842 2.580 3.395", "H 1.631 -1.960 1.274", "H 3.644 -0.589 1.062", "H -2.402 -1.428 -2.805", "H -0.974 -3.484 0.573", "H -1.822 -1.025 1.259", "H -0.646 -2.697 2.392", "H 0.372 -3.833 2.110", "H -0.159 -0.382 2.587", "H -1.471 -0.599 3.398", "H -1.115 -0.273 -3.711", "H -1.761 -1.272 -4.729"], "saddle 2": ["O -1.521 2.948 1.575", "Si -2.243 2.345 0.208", "O -1.757 0.818 -0.028", "Si -0.294 -0.012 -0.441", "O -1.007 -0.570 -1.876", "O 0.617 1.377 -0.461", "Si 1.736 2.215 0.371", "O 1.110 2.587 1.854", "Si -0.343 2.458 2.596", "O -0.593 0.892 2.992", "Si -1.039 -0.594 2.454", "O -0.337 -0.904 0.993", "O 3.250 -2.249 -0.323", "P 1.770 -2.361 -0.836", "O 1.176 -0.948 -0.932", "O 0.946 -3.123 0.289", "O 1.755 -3.118 -2.124", "O -3.419 0.111 -2.689", "O 3.397 -1.196 2.068", "O -0.072 -1.984 -3.594", "H -3.703 2.356 0.434", "H -1.880 3.236 -0.916", "H -1.936 -0.267 -2.107", "H 2.963 1.422 0.590", "H 2.020 3.464 -0.360", "H -0.344 3.280 3.804", "H -0.495 -1.595 3.391", "H -2.510 -0.670 2.378", "H 3.335 -1.830 0.595", "H 0.678 -2.489 -3.131", "H 0.389 -2.470 0.787", "H -4.085 0.110 -1.983", "H -3.439 1.016 -3.040", "H 2.536 -1.307 2.503", "H 3.519 -0.235 2.008", "H 0.339 -1.442 -4.289", "H -0.522 -1.268 -2.761"], "intermediate 2": ["O -2.263 -1.847 -1.961", "Si -2.064 -0.226 -2.130", "O -0.845 0.266 -1.133", "Si -0.480 0.159 0.485", "O -1.682 1.681 0.825", "O -1.542 -0.686 1.411", "Si -1.816 -2.270 1.755", "O -1.993 -3.118 0.356", "Si -1.601 -3.152 -1.227", "O 0.023 -3.068 -1.384", "Si 1.237 -2.068 -0.870", "O 0.664 -1.119 0.332", "O 1.982 3.329 1.003", "P 2.059 1.847 0.992", "O 2.887 1.282 2.187", "O 2.727 1.244 -0.294", "O 0.623 1.228 1.113", "O -0.607 3.981 0.211", "O 2.323 -1.207 2.586", "O 1.333 1.700 -2.438", "H -1.650 0.088 -3.508", "H -3.327 0.436 -1.749", "H -2.613 1.611 0.561", "H -0.692 -2.837 2.523", "H -3.085 -2.344 2.499", "H -2.108 -4.376 -1.841", "H 2.320 -2.901 -0.317", "H 1.691 -1.277 -2.029", "H -0.595 4.183 -0.738", "H 2.714 0.295 2.401", "H 2.254 1.467 -1.166", "H 1.672 -1.320 1.856", "H 0.340 3.852 0.461", "H -1.330 2.586 0.533", "H 1.821 -1.354 3.403", "H 1.132 2.642 -2.555", "H 0.492 1.292 -2.155"], "saddle 3": ["O -2.260 -1.868 -1.946", "Si -2.050 -0.250 -2.120", "O -0.803 0.222 -1.141", "Si -0.373 0.041 0.435", "O -1.811 1.775 0.780", "O -1.464 -0.696 1.389", "Si -1.853 -2.252 1.767", "O -2.009 -3.121 0.381", "Si -1.630 -3.185 -1.206", "O -0.005 -3.143 -1.371", "Si 1.269 -2.201 -0.911", "O 0.766 -1.194 0.284", "O 1.900 3.338 1.027", "P 2.020 1.861 1.008", "O 2.824 1.312 2.224", "O 2.731 1.275 -0.260", "O 0.590 1.200 1.080", "O -0.542 3.981 -0.149", "O 2.454 -1.222 2.563", "O 1.399 1.701 -2.444", "H -1.651 0.063 -3.502", "H -3.292 0.431 -1.712", "H -2.703 1.697 0.409", "H -0.788 -2.852 2.593", "H -3.153 -2.227 2.458", "H -2.172 -4.401 -1.803", "H 2.323 -3.067 -0.355", "H 1.731 -1.438 -2.085", "H -0.887 4.822 0.188", "H 2.722 0.309 2.407", "H 2.280 1.488 -1.148", "H 1.813 -1.387 1.840", "H 0.339 3.871 0.279", "H -1.430 2.618 0.414", "H 1.975 -1.425 3.382", "H 1.189 2.642 -2.556", "H 0.552 1.281 -2.198"], "the products' complex": ["O -1.176 2.363 2.238", "Si 0.338 1.979 1.697", "O 0.155 1.348 0.187", "Si -0.718 0.290 -0.668", "O 3.146 1.123 0.635", "O -1.316 -0.853 0.309", "Si -2.440 -1.143 1.477", "O -2.831 0.286 2.186", "Si -2.734 1.913 2.047", "O -3.228 2.330 0.547", "Si -2.988 2.285 -1.076", "O -1.922 1.071 -1.416", "O 1.357 -2.544 -2.456", "P 1.605 -1.173 -1.773", "O 2.098 -1.234 -0.367", "O 2.528 -0.431 -2.775", "O 0.210 -0.404 -1.817", "O 3.223 1.872 -1.961", "O -0.028 -4.139 -1.039", "O 1.064 -3.202 1.254", "H 0.902 0.969 2.608", "H 1.121 3.218 1.613", "H 2.811 0.229 0.391", "H -1.834 -2.032 2.483", "H -3.644 -1.724 0.856", "H -3.574 2.556 3.051", "H -4.261 1.974 -1.745", "H -2.411 3.568 -1.515", "H 0.774 -3.210 -1.910", "H 4.011 0.973 1.045", "H 2.812 0.526 -2.482", "H 2.527 2.528 -2.125", "H 3.228 1.728 -0.976", "H 0.255 -3.866 -0.125", "H -0.972 -3.921 -1.095", "H 1.442 -2.426 0.776", "H 0.470 -2.828 1.922"]}, "run_times": ["search by a learned potential (OrbMol-v2) plus a model of solvation (37 atoms): 1,319 s on 32 vCPUs (AMD EPYC).", "convergence of saddles, with the descents to their ends, by B3LYP-D4 in C-PCM water, in PySCF, 5 runs (37 atoms): 1,870 to 2,281 s each on 32 vCPUs (AMD EPYC, Intel Xeon).", "relaxation of the lowest candidates by B3LYP-D4 in C-PCM water, in PySCF, 4 runs (37 atoms): 1,156 to 1,244 s each on 32 vCPUs (AMD EPYC, Intel Xeon).", "vibrations by B3LYP-D4 in C-PCM water, in PySCF, 15 runs (25 to 37 atoms): 854 to 1,877 s each on 32 vCPUs (AMD EPYC, Intel Xeon).", "def2-TZVPD single points in PySCF, in four functionals in SMD water, and in ωB97M-V also in C-PCM and a vacuum, 9 runs (37 atoms): 875 to 1,869 s each on 16 vCPUs (AMD EPYC, Intel Xeon).", "search by a learned potential (OrbMol-v2) plus a model of solvation, 3 runs (17 to 25 atoms): 124 to 428 s each on 16 vCPUs (AMD EPYC, Intel Xeon).", "relaxation of the lowest candidates by B3LYP-D4 in C-PCM water, in PySCF (20 atoms): 63 s on 8 vCPUs (Intel Xeon).", "vibrations by B3LYP-D4 in C-PCM water, in PySCF, 2 runs (17 to 20 atoms): 212 to 506 s each on 16 vCPUs (AMD EPYC).", "relaxation of the lowest candidates by B3LYP-D4 in C-PCM water, in PySCF, 3 runs (3 to 17 atoms): 17 to 276 s each on 4 vCPUs (AMD EPYC).", "search by a learned potential (OrbMol-v2) plus a model of solvation, 2 runs (3 to 8 atoms): 10 to 161 s each on 4 vCPUs (AMD EPYC).", "vibrations by B3LYP-D4 in C-PCM water, in PySCF, 2 runs (3 to 8 atoms): 7 to 79 s each on 4 vCPUs (AMD EPYC).", "relaxation of the lowest candidates by B3LYP-D4 in C-PCM water, in PySCF (25 atoms): 1,757 s on 16 vCPUs (AMD EPYC).", "def2-TZVPD single points in PySCF, in four functionals in SMD water, and in ωB97M-V also in C-PCM and a vacuum, 4 runs (3 to 20 atoms): 18 to 708 s each on 4 vCPUs (AMD EPYC, Intel Xeon).", "def2-TZVPD single points in PySCF, in four functionals in SMD water, and in ωB97M-V also in C-PCM and a vacuum (25 atoms): 901 s on 8 vCPUs (Intel Xeon)."]}